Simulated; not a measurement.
{"formula": "Sr2Zn2As3", "space_group": "C2/m", "property": "point defect", "of": {"defect": "interstitial H"}, "method": {"name": "HSE06 supercell at one k-point, with the atoms held where r²SCAN left them after a search in PBEsol, and corrected for its size", "program": "VASP 6.6.1, with our DFT code for the band gap and the permittivities, and pydefect 0.10.1 for the correction", "known_error": "Hydrogen's levels were 0.09 eV from measured ones on average in eight semiconductors."}, "notes": ["Only its likeliest places were calculated, so a lower one may have been missed. Only the nearest neighbours are listed, so longer bonds may be left out."], "caution": "Some of these results are doubtful; see the notes after them.", "values": {"host_band_gap_eV": 0.65, "stable_charges": [1, -1], "transition_levels": [{"charges": "+1/-1", "above_valence_band_eV": 0.27, "below_conduction_band_eV": 0.38}]}, "structure": {"cell": {"a": 16.28, "b": 4.28, "c": 11.967, "beta": 126.31}, "sites": [["Sr", "4i", 0.1069, 0, 0.4505], ["Sr", "4i", 0.2337, 0, 0.8369], ["Zn", "4i", 0.0879, 0, 0.1493], ["Zn", "4i", 0.4618, 0, 0.187], ["As", "4i", 0.109, 0, 0.9563], ["As", "4i", 0.3498, 0, 0.7059], ["As", "4i", 0.4252, 0, 0.3751]], "relaxed_in": "r²SCAN", "starting_structure": "a measured one from the Crystallography Open Database"}, "ground_state": {"method": "r²SCAN", "program": "our DFT code", "energy_above_hull_meV_per_atom": 0, "magnetic_order": "none"}, "notes_on_the_results": {"notes": ["Charges from +1 to −1 were calculated, in a supercell of 56 atoms whose images lie 10.4 Å apart. There, at one mean-value k-point, away from Γ, VASP relaxed eleven defect structures with PBEsol, and then, with r²SCAN, the best at each charge that the defect held. A relaxation stops, often at its first step in the second functional, once it is predicted to gain under 4 meV more in the first or 8 meV in the second, and that gain is counted. One that runs out of steps may have up to 50 meV left. The size correction (after Kumagai and Oba) uses a static permittivity of 16.5 to 18.8 by axis, from our DFT code's perturbation theory with r²SCAN. That functional gives this crystal a direct gap of only 0.40 eV, so the permittivity is a rough one, from a coarse k-mesh that avoids the points of high symmetry.", "VASP then ran HSE06 on two of the defect's structures and on the perfect cell, with the atoms held. Those are the states that were stable in r²SCAN or might become so, and the hybrid hasn't tested any other charge. The valence-band top is the perfect cell's highest level, moved by r²SCAN's step from its k-point to the true top, and the gap of 0.7 eV is HSE06's by our DFT code.", "As the Fermi level rises through the gap, the defect's charge goes from +1 to −1. (+1/−1) lies 0.27 eV above the valence-band top and 0.38 eV below the conduction-band bottom. It takes more than one electron at once (negative U), and there the charge 0 lies 0.26 eV higher by a hydrogen-like estimate.", "Counting from the valence-band top, the study from r²SCAN's energies, in the same gap, has (+1/−1) at 0.22 eV.", "At a charge of +1, it has 1 As at 1.56 Å. At a charge of −1, it has 1 As at 1.66 Å.", "The remaining notes are on the crystal's structure and ground state.", "In r²SCAN, a gap as narrow as this crystal's is often half the real one, or less."]}, "run_times": {"this_property": ["Our DFT code, r²SCAN single point (14 atoms, 36 k-points): 15 s on 4 vCPUs (AMD EPYC).", "Our DFT code, HSE06 single point with band energies (14 atoms, 54 k-points, bands at 6 k-points): 5.1 min on 16 vCPUs (AMD EPYC).", "Our DFT code, r²SCAN single point with band energies (14 atoms, 81 k-points, bands at 4 k-points): 19 s on 4 vCPUs (AMD EPYC).", "Our DFT code, r²SCAN DFPT permittivity and Born charges with their ground state (14 atoms, 30 k-points): 3.9 min on 16 vCPUs (AMD EPYC).", "Our DFT code, r²SCAN DFPT Γ-point phonons with their ground state (14 atoms, 30 k-points): 14 min on 16 vCPUs (AMD EPYC).", "pydefect, finite-size charge corrections, 13 runs: 2 to 3 s each on 4 vCPUs, summing to 27 s.", "Its runs, timed or not, include those on the perfect crystal, and the semilocal search for the defect's structures."]}}